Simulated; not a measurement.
{"defect": "a dangling bond on Si, backed by two C and one N", "passivant": "Sb in place of the Si", "place": "0.7 Å into the 4H-SiC from interface 1, 4H-SiC(11-20) under nitrided SiO₂", "stack": "nitrided SiO₂ on 4H-SiC(11-20)", "series": ["one dangling bond's passivants (at H162, a dangling bond on Si, backed by two C and one N) in a stack of nitrided SiO₂ on 4H-SiC(11-20), by the passivant", "Sb in place of the Si on the dangling bonds in a stack of nitrided SiO₂ on 4H-SiC(11-20)"], "model": "The clean cell has 251 atoms and is 10.7 × 10.1 Å in the plane. It repeats 15 Å of 4H-SiC and 12 Å of amorphous SiO₂, with no vacuum. In the plane the 4H-SiC has r²SCAN's lattice constant (a = 3.078 Å). The film is one small, fully bonded network of about 2.3 g/cm³, which stands in for the glass. Each face has seven Si–O and one C–Si bonds to the film, with six threefold N atoms in place of C. The cell is one of 48 networks that were annealed by switching bonds under a model of springs, with four H atoms on chosen sorts of site. The learned potential PET-MAD relaxed the lowest, and r²SCAN chose among eight for a low energy, a clean gap, a small field in the channel and a usual density. The cell was aged until 47 anneals and pushes with PET-MAD proposed nothing that r²SCAN put 0.01 eV lower. r²SCAN then relaxed its atoms and its period. A real interface has many local structures, and this is only one.", "method": "Plane-wave PAW DFT in our DFT code, with waves that fade out about a cutoff of 510 eV and end at 561, the one k-point (¼, ¼, ¼) and 0.01 eV of Gaussian smearing. The meta-GGA r²SCAN and the screened hybrid HSE06 each relaxed all the atoms, at a fixed lattice. The learned potential PET-MAD, which knows no charge, relaxed 11 starts of the bare defect and 16 with the passivant, and proposed their forms. Rough neutral single points, and then the relaxed states' orbitals, suggested which charges could be stable with the Fermi level between about -1.6 and 4.7 eV on HSE06's scale below. No charge past ±4 was tried, nor past ±2 in a cell that differs from the clean one only by an O atom or an added H. r²SCAN relaxed the likeliest forms, and any that were built by rule, with the charge +1, 0 or −1 when bare and +2, 0, −1 or −2 with the passivant. HSE06 relaxed the lowest of them, and further starts. Each charge's lowest state was then solved again with a free spin and a search for lower electronic states. A charge counts only if it stays at the defect, and its periodic images are removed by this study's own solution of Komsa and Pasquarello's model for layered dielectrics. The single points are only of the charges that HSE06 holds. So small a cell can't show a shallow level. A layer's band edges are calculated apart, in the same functional on a k-mesh, and lined up by the potential at its inner atoms. They are the bulk material's, and lack a thin layer's confinement, though a monolayer's are those of the lone sheet. A crystal's have r²SCAN's shift from spin–orbit coupling, which nothing else has, and a glass's lie in the tails of its bands. No energy has vibrations or temperature.", "known_errors": "Against 10 measured activation energies of H₂'s reaction with dangling bonds and of the H's loss, with zero-point terms, HSE06 was 0.35 eV off on average (16% of their size). That missed our marks, but beat predicting no change between like cases. The others' mean misses were: HISS 0.36 eV (17%), r²SCAN 0.39 eV (18%). At the Si and Ge of a channel, its barriers counted from H₂ in the gas were on average 0.33 eV too low (21%), and its energies to free an H atom 0.48 eV too high (18%). Some of the measured barriers count from H₂ dissolved in the oxide, which could move that first error by 0.1 eV (6%) either way. Those are all in Si, SiGe, SiC or SiO₂, and no other material's, passivant's or step's energy was checked. r²SCAN's anharmonic X–H stretches were on average 2.6% from 12 measured ones, some of them on free surfaces. That failed our check, as it did no better between like cases than predicting no change. Against 10 measured levels of dangling bonds at Si and SiC under SiO₂, HSE06 was 0.58 eV off on average (28% of the gap). That failed our check, as it did no better between like cases than predicting no change. On Si its +1/0 levels were on average 0.31 eV too low (28%), and its 0/−1 levels 0.13 eV too high (12%). On SiC those of a C adatom over a second-layer C, which may not be the measured centre, were 2.01 eV too high (62%). On the hollow site, which was tried afterwards, its +1/0 level was 0.43 eV too low (13%), and its 0/−1 level 0.92 eV too high (28%). Against 46 measured levels of main-group defects in bulk crystals, placed in the middle of such stacks' channels, HSE06 gave a value for 43, and was 0.13 eV off on average (7% of the gap). That missed our marks, but beat predicting no change between like cases. Against 24 measured levels of transition metals placed likewise, HSE06 was 0.18 eV off on average (13% of the gap). That passed our check. Against 9 measured levels in insulators, which are less surely assigned, HSE06 gave a value for 7, and was 0.54 eV off on average (8% of the insulator's calculated gap), mostly too low. That missed our marks, but beat predicting no change between like cases. Against 36 measured valence offsets at insulators, HSE06 was 0.73 eV off on average (36% of their size), mostly too low. That missed our marks, but beat predicting no change between like cases. HSE06's isotropic hyperfine couplings were a median of 22% from 9 measured ones. That missed our marks, but beat predicting no change between like cases. A 4×4 k-mesh moved r²SCAN's formation energies of seven defects by up to 0.03 eV (about 1%) in a stack on Si that is 12 Å wide, and a Si vacancy's by 0.18 eV (about 5%) in one of 11 Å. The search for forms had one round unless the method says two, and it can miss a lower one, above all in a glass. After one round, a harder search put some charge over 0.1 eV lower in r²SCAN in 18 of 70 random defects, by 0.55 eV on average (19% of those formation energies) and up to 1.3. After two, a third round did so in 8 of 50 others, by 0.47 eV on average (23% of those formation energies) and up to 1.0. A state with fewer than two unpaired electrons had our DFT code's light search for lower electronic states, and its standard one lowered none of 180 such states. In 139 defects, VASP's r²SCAN levels on the same structures differed by 0.02 eV on average (0.8% of the first layer's HSE06 gap). In 73 cases drawn at random, a wider search from another seed found a passivated form over 0.1 eV lower in r²SCAN for 21, by up to 3.44 eV (74% of its binding energy). In 69 cases, VASP's r²SCAN binding energy on the same structures differed by 0.03 eV on average (0.5%).", "notes": ["With the passivant: In charge −2 it lies 0.4 Å into the amorphous SiO₂ from interface 1, 4H-SiC(11-20) under nitrided SiO₂.", "With the passivant: At a level outside the gap of 4H-SiC, one of the two charges would in time give its carrier to those bands. It stays at the defect here, since this thin cell's gap is wider or its own atoms hold it."], "conventions": "Edges, levels and orbitals count from each functional's own valence edge of 4H-SiC, where that layer comes nearest to the bare defect. A built-in field makes that edge vary with depth, which moves any energy that changes the charge. A binding energy is what it takes to remove the passivant, and a reaction energy is negative where passivation gives energy off. A solid element has its r²SCAN structure, a dense k-mesh, and no spin unless it's Cr, Mn, Fe, Co or Ni. An energy at an edge or at mid-gap has the Fermi level there in 4H-SiC, and each defect in its lowest held charge. Atoms keep their numbers in the clean stack, added ones follow those, and z runs across the layers. Each near atom is at its periodic image nearest the defect, so a bond may cross the cell's edge. An IAO charge is an atom's charge in our DFT code's intrinsic atomic orbitals.", "band_edges_eV": {"HSE06": {"4H-SiC": {"valence": 0.0, "conduction": 3.13}, "amorphous SiO₂": {"valence": -2.53, "conduction": 4.94}}, "HISS": {"4H-SiC": {"valence": 0.0, "conduction": 3.67}, "amorphous SiO₂": {"valence": -2.92, "conduction": 5.62}}, "TASK": {"4H-SiC": {"valence": 0.0, "conduction": 2.96}, "amorphous SiO₂": {"valence": -2.37, "conduction": 6.13}}, "r²SCAN": {"4H-SiC": {"valence": 0.0, "conduction": 2.6}, "amorphous SiO₂": {"valence": -2.12, "conduction": 4.24}}, "G₀W₀ from HSE06, in the bulk crystal, on HSE06's scale, with no like correction to the defect's levels": {"known_error": "G₀W₀'s edges aren't shown to be better than the hybrids'. It has no vertex terms or vibrations, its gap of Si is 1.41 eV, or 26% over the 1.12 measured at room temperature, and a start from r²SCAN made seven crystals' gaps 6 to 15% narrower.", "4H-SiC": {"valence": -0.68, "conduction": 3.01}}}, "reaction_energy_at_mid-gap_eV": {"exchanging atoms with rhombohedral Sb and Si": {"HSE06": 0.45, "HISS": 0.5, "r²SCAN": 0.44}}, "effect on the gap of 4H-SiC": {"bare, it has a deep level in the gap; with the passivant, it is neutral across the gap": ["HSE06", "HISS", "TASK", "r²SCAN"]}, "lowest_held_charges_as_the_Fermi_level_rises_through_that_gap": {"bare": {"HSE06": ["+1", "0", "−1"], "HISS": ["+1", "0", "−1"], "TASK": ["+1", "0", "−1"], "r²SCAN": ["+1", "0", "−1"]}, "passivated": {"HSE06": ["0"], "HISS": ["0"], "TASK": ["0"], "r²SCAN": ["0"]}}, "charge_transition_levels_eV": {"bare": {"+1/0": {"HSE06": 1.39, "HISS": 1.64, "TASK": 1.03, "r²SCAN": 0.91}, "0/−1": {"HSE06": 2.76, "HISS": 3.22, "TASK": 2.59, "r²SCAN": 2.37}}, "passivated": {"0/−1": {"HSE06": 3.88, "HISS": 4.33, "TASK": 3.62}, "−1/−2": {"HSE06": 4.0, "HISS": 4.42, "TASK": 3.7}}}, "agreement_of_the_functionals": {"all_give_the_reaction_with_the_elements_one_sign": true}, "bare_at_mid-gap_in_HSE06": [{"charge": "0", "net_spin_moment_mu_B": 1, "atoms": [{"atom": "Si157", "bonds_angstrom": {"N148": 1.772, "C144": 1.898, "C158": 1.91}, "bond_angles_degrees": [102.7, 110.5, 115.6], "iao_charge": 0.87, "iao_charge_in_the_clean_stack": 1.03}], "largest_move_of_a_host_atom_angstrom": {"within 5 Å": 0.01, "beyond": 0.01}, "hirshfeld_spins": {"Si157": 0.61}, "hyperfine_couplings_MHz": [{"atom": "Si157", "isotope": "Si-29", "isotropic": -701.7, "principal_values": [-840.3, -632.7, -632.1]}, {"atom": "C158", "isotope": "C-13", "isotropic": 38.6, "principal_values": [33.1, 33.5, 49.3]}, {"atom": "C144", "isotope": "C-13", "isotropic": 34.0, "principal_values": [28.1, 28.3, 45.7]}, {"atom": "Si139", "isotope": "Si-29", "isotropic": -28.0, "principal_values": [-33.5, -25.5, -25.0]}], "localised_orbitals": [{"eV": 0.8, "spin": "up", "filling": 1.0, "share_on_the_near_atoms": 0.87, "largest_shares": {"Si157": 0.52, "C144": 0.08}}, {"eV": 3.34, "spin": "down", "filling": 0.0, "share_on_the_near_atoms": 0.81, "largest_shares": {"Si157": 0.48}}], "included_correction_for_periodic_images_eV": 0.0}], "passivated_in_HSE06": [{"charge": "0", "net_spin_moment_mu_B": 0, "atoms": [{"atom": "Sb252", "bonds_angstrom": {"N148": 2.079, "C158": 2.175, "C144": 2.202}, "bond_angles_degrees": [89.6, 96.7, 102.8], "iao_charge": 0.97}], "new_bonds_angstrom": {"C144–Sb252": 2.2, "N148–Sb252": 2.08, "C158–Sb252": 2.18}, "largest_move_of_a_host_atom_angstrom": {"within 5 Å": 0.13, "beyond": 0.03}, "included_correction_for_periodic_images_eV": 0.0, "near_atoms_angstrom": {"Sb252": [0.0, 0.0, 0.0], "N148": [1.85, -0.72, -0.62], "C158": [0.16, 2.13, -0.39], "C144": [-0.85, -0.56, -1.95], "Si147": [1.81, -2.45, -0.41], "N160": [0.19, -3.14, -0.64], "Si143": [-0.76, -2.45, -1.98], "Si151": [-1.61, 2.77, -0.5], "Si137": [-2.6, 0.11, -2.01], "Si174": [1.15, 2.95, 0.96], "Si129": [2.72, 0.05, -1.94], "O243": [-2.39, 2.3, 0.83], "Si139": [1.01, 2.63, -2.0], "Si125": [0.09, 0.09, -3.48], "O194": [0.71, 2.49, 2.44], "O198": [-2.49, -2.6, 0.62], "N156": [-3.61, -0.52, -0.72]}}, {"charge": "−1", "net_spin_moment_mu_B": 1, "atoms": [{"atom": "Sb252", "bonds_angstrom": {"N148": 2.134, "C158": 2.18}, "bond_angles_degrees": [102.1], "iao_charge": 0.63}], "new_bonds_angstrom": {"N148–Sb252": 2.13, "C158–Sb252": 2.18}, "largest_move_of_a_host_atom_angstrom": {"within 5 Å": 0.21, "beyond": 0.07}, "hirshfeld_spins": {"Sb252": 0.48, "C144": 0.09}, "hyperfine_couplings_MHz": [{"atom": "Sb252", "isotope": "Sb-121", "isotropic": -95.0, "principal_values": [-485.3, -458.3, 658.7]}, {"atom": "C144", "isotope": "C-13", "isotropic": 128.0, "principal_values": [119.6, 120.1, 144.3]}, {"atom": "N148", "isotope": "N-14", "isotropic": 18.4, "principal_values": [17.4, 17.7, 20.2]}, {"atom": "Si151", "isotope": "Si-29", "isotropic": -8.9, "principal_values": [-12.5, -7.4, -6.9]}], "localised_orbitals": [{"eV": 0.57, "spin": "down", "filling": 1.0, "share_on_the_near_atoms": 0.73, "largest_shares": {"C144": 0.33, "N148": 0.14, "Sb252": 0.13, "C124": 0.05}}, {"eV": 3.33, "spin": "up", "filling": 1.0, "share_on_the_near_atoms": 0.8, "largest_shares": {"Sb252": 0.41, "C144": 0.13}}], "included_correction_for_periodic_images_eV": 0.05}, {"charge": "−2", "net_spin_moment_mu_B": 0, "atoms": [{"atom": "Sb252", "bonds_angstrom": {"N148": 2.151, "C158": 2.22}, "bond_angles_degrees": [100.5], "iao_charge": 0.25}], "new_bonds_angstrom": {"N148–Sb252": 2.15, "C158–Sb252": 2.22}, "largest_move_of_a_host_atom_angstrom": {"within 5 Å": 0.42, "beyond": 0.15}, "localised_orbitals": [{"eV": 1.68, "spin": "both", "filling": 1.0, "share_on_the_near_atoms": 0.7, "largest_shares": {"C144": 0.46, "N148": 0.07}}, {"eV": 3.62, "spin": "both", "filling": 1.0, "share_on_the_near_atoms": 0.83, "largest_shares": {"Sb252": 0.48}}], "included_correction_for_periodic_images_eV": 0.21}], "charges_tried_and_not_held_with_the_passivant": {"r²SCAN": {"+2": "a hole lay in the stack's own filled states, wholly or in part", "−1": "an electron lay in the stack's own empty states, wholly or in part"}}, "run_times": ["r²SCAN relaxation in our DFT code, 5 runs (250 to 251 atoms): 35 to 117 s each on 16 vCPUs (AMD EPYC, Intel Xeon).", "search of the defect's forms with the learned potential PET-MAD, 2 runs (250 atoms): 298 to 358 s each on 16 vCPUs (AMD EPYC).", "r²SCAN single point with a search for lower states in our DFT code, 4 runs (250 to 251 atoms): 76 to 126 s each on 16 vCPUs (AMD EPYC, Intel Xeon).", "r²SCAN rough single points on the proposed forms in our DFT code, 3 runs (250 atoms): 59 to 89 s each on 16 vCPUs (Intel Xeon, Intel Xeon 6975P-C).", "HSE06 relaxation in our DFT code (251 atoms): 246 s on 16 vCPUs (AMD EPYC).", "HSE06 single point with a search for lower states in our DFT code, 4 runs (250 to 251 atoms): 25 to 31 s each on one H200.", "HSE06 relaxation in our DFT code, 3 runs (250 atoms): 13 to 21 s each on one H200.", "HISS single point with a search for lower states in our DFT code, 4 runs (250 to 251 atoms): 41 to 48 s each on one H200.", "TASK single point with a search for lower states in our DFT code, 4 runs (250 to 251 atoms): 71 to 186 s each on 16 vCPUs (AMD EPYC, Intel Xeon).", "r²SCAN relaxation in our DFT code, 8 runs (250 atoms): 10 to 21 s each on one H100.", "r²SCAN single point with a search for lower states in our DFT code, 2 runs (250 atoms): 11 to 23 s each on one H100.", "HSE06 relaxation in our DFT code, 3 runs (250 atoms): 13 to 23 s each on one H100.", "HSE06 single point with a search for lower states in our DFT code, 3 runs (250 atoms): 30 to 46 s each on one H100.", "HISS single point with a search for lower states in our DFT code, 3 runs (250 atoms): 43 to 51 s each on one H100.", "TASK single point with a search for lower states in our DFT code, 3 runs (250 atoms): 11 to 15 s each on one H100."]}